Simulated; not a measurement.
{"formula": "Ca2CoWO6", "space_group": "P2_1/c", "property": "orbital make-up of the electronic states", "method": {"name": "r²SCAN+U (U = 2.3 eV on Co and 3 eV on W), with Löwdin's projections of the states", "program": "our DFT code", "known_error": "In our tests on eleven compounds of Cr to Ni, VASP's U, which acts on other orbitals than our DFT code's, gave the d states 1 to 9 points more of the valence edge, in one made the lowest empty state another band's, and moved the d states' centre up by up to 0.4 eV and the anion's p down by up to 0.6 in the five where those were compared, while another choice of orbitals often changes a share by 10 to 60% of itself."}, "notes": ["Our DFT code projects the states on free atoms' orbitals, made orthogonal by Löwdin's method, and our own script averages over energy, so counts and shares are approximate.", "A shell's centre is the mean energy of the middle 80% of its filled states, over all its element's atoms, and its marks are the means around their 10% and 90% points. Its count includes its share of the bonds, so a formally empty shell has one too.", "What a shell has below the lowest energy that is counted, as in the 2s bands of N, O and F, is left out, so its count can be short.", "Energies are from the valence-band top, and states are counted down to −12 eV. A shell may have gaps between its marks, so its centre is a mean and needn't be a level. Weight in a distant band can pull a mark far out, and the centre too.", "The U lowers the filled states of the shell that it acts on and raises the empty ones, so these figures depend on its size.", "The shares of the highest filled and the lowest empty state are means over any states that are degenerate with them. Those within 0.3 eV can differ, since a flatter band nearby can outweigh that state.", "The rest of the states lies in shells that aren't named, such as most elements' outer s, or in no orbital, as between the atoms. Most metals' empty p shells aren't projected on, so their neighbours' counts and shares take in part of that weight.", "The empty d shell of Ca is projected on for the shares, and not for the counts.", "The d shell of Ca is wide enough to take in part of the neighbours' states, so its weight in the filled states can be too high.", "These states are calculated without spin–orbit coupling, which would split W 5d.", "The remaining notes are on the crystal's structure and ground state.", "In our tests on oxides, the gap in r²SCAN with a U missed measured ones by 0.5 eV on average, and was about as often too wide as too narrow.", "r²SCAN+U can choose the wrong magnetic order, or give one to a crystal that really has none."], "caution": "The crystal's structure or ground state is in some doubt; see the notes after the results.", "values": {"filled_shells": {"Co 3d": {"electrons_per_atom": 7.2, "centre_eV": -2.52, "lower_mark_eV": -5.3, "upper_mark_eV": -0.2}, "W 5d": {"electrons_per_atom": 3.0, "centre_eV": -4.91, "lower_mark_eV": -5.9, "upper_mark_eV": -3.1}, "O 2p": {"electrons_per_atom": 5.1, "centre_eV": -2.95, "lower_mark_eV": -5.5, "upper_mark_eV": -1.1}}, "shares_within_0.3_eV_of_the_valence_band_top_percent": {"Co 3d": 63, "O 2p": 34, "W 5d": 1, "Ca 3d": 1, "the rest": 1}, "shares_within_0.3_eV_of_the_conduction_band_bottom_percent": {"W 5d": 48, "Co 3d": 26, "O 2p": 18, "Ca 3d": 4, "the rest": 4}, "shares_of_the_highest_filled_state_percent": {"Co 3d": 60, "O 2p": 38, "Ca 3d": 1, "the rest": 1}, "shares_of_the_lowest_empty_state_percent": {"W 5d": 50, "Co 3d": 20, "O 2p": 19, "Ca 3d": 6, "the rest": 4}}, "structure": {"cell": {"a": 5.405, "b": 5.59, "c": 9.392, "beta": 124.8}, "sites": [["Ca", "4e", 0.2336, 0.0555, 0.7474], ["Co", "2a", 0, 0, 0], ["W", "2d", 0.5, 0, 0.5], ["O", "4e", 0.1677, 0.1923, 0.4549], ["O", "4e", 0.2596, 0.7172, 0.4469], ["O", "4e", 0.3555, 0.0317, 0.2608]], "relaxed_in": "r²SCAN+U (U = 2.3 eV on Co and 3 eV on W)", "starting_structure": "a measured one from the Crystallography Open Database"}, "ground_state": {"method": "r²SCAN+U", "program": "our DFT code", "energy_above_hull_meV_per_atom": 0, "magnetic_order": "antiferromagnetic"}, "notes_on_the_results": {"notes": ["The remaining notes are on the crystal's structure and ground state.", "The electrons with a U may settle in several states, and this is the lowest that a search found in this cell."]}, "run_times": {"this_property": ["Our DFT code, r²SCAN+U single point with density of states, 2 runs (40 atoms, 45 k-points, 490-point k-mesh for the density of states, spin-polarised): 2.8 to 3.2 min each on 16 vCPUs (AMD EPYC).", "Of these, the runs added for the analysis of the shells used 45 vCPU-minutes.", "Of these, the runs added for the analysis of the band edges used 51 vCPU-minutes."]}}